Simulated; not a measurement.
{"series": "Loss of Me from GaMe2Z as a radical, in the gas", "what_changes": "the ligand Z, which stays", "about": "These values are gathered from the members' own records, and the series may have further members that aren't given here. A pair of members is compared in the methods that have both. The methods disagree on it if two put it in opposite orders, each by more than any stated margin, and it's otherwise too close to tell if one is within that margin. Signs are counted likewise. A percentage is null where the mean size is within the margin. Agreement between methods doesn't show that they're right.", "quantities": [{"quantity": "the reaction's enthalpy at 298 K, in kJ/mol", "methods_and_checks": ["Single points, in Gaussian bases, on PBE0-D3(BJ) structures, with shared vibrational and spin–orbit terms. CCSD(T) is in a triple-zeta basis, with MP2's correction to quadruple zeta. A member may never have been made. The check that follows covers only the members that are marked as within it. On 36 measured main-group bond enthalpies (nearly all to H, halogens or alkyls, and none of them to Ga or In), ωB97M-V is off by a mean of 10 kJ/mol (3.1%), and passes the marks that were set beforehand."], "members": [{"member": "GaCpMe2 (Z = Cp)", "ωB97M-V": 306.4, "PBE0-D3(BJ)": 300.4, "r²SCAN-D4": 285.5, "ωB97M(2)": 312.0, "CCSD(T)": 309.1}, {"member": "GaHMe2 (Z = H)", "ωB97M-V": 317.1, "PBE0-D3(BJ)": 307.8, "r²SCAN-D4": 293.4, "ωB97M(2)": 321.7, "CCSD(T)": 319.2}, {"member": "GaMe3 (Z = Me)", "ωB97M-V": 317.3, "PBE0-D3(BJ)": 307.4, "r²SCAN-D4": 292.7, "ωB97M(2)": 321.5, "CCSD(T)": 319.2}, {"member": "GaMe2Et (Z = Et)", "ωB97M-V": 316.7, "PBE0-D3(BJ)": 305.9, "r²SCAN-D4": 291.4, "ωB97M(2)": 320.5, "CCSD(T)": 318.0}, {"member": "GaMe2(CF3) (Z = CF3, trifluoromethyl)", "ωB97M-V": 322.3, "PBE0-D3(BJ)": 311.9, "r²SCAN-D4": 296.7, "ωB97M(2)": 327.1, "CCSD(T)": 325.0}, {"member": "GaMe2(SiH3) (Z = SiH3, silyl)", "ωB97M-V": 307.6, "PBE0-D3(BJ)": 297.7, "r²SCAN-D4": 283.5, "ωB97M(2)": 312.8, "CCSD(T)": 309.3}, {"member": "GaMe2F (Z = F)", "ωB97M-V": 314.6, "PBE0-D3(BJ)": 305.4, "r²SCAN-D4": 289.9, "ωB97M(2)": 318.9, "CCSD(T)": 318.5}, {"member": "GaMe2Cl (Z = Cl)", "ωB97M-V": 313.7, "PBE0-D3(BJ)": 304.2, "r²SCAN-D4": 288.8, "ωB97M(2)": 319.0, "CCSD(T)": 316.8}, {"member": "GaMe2Br (Z = Br)", "ωB97M-V": 310.8, "PBE0-D3(BJ)": 301.0, "r²SCAN-D4": 285.6, "ωB97M(2)": 316.5, "CCSD(T)": 314.3}, {"member": "GaMe2I (Z = I)", "ωB97M-V": 306.8, "PBE0-D3(BJ)": 296.6, "r²SCAN-D4": 281.0, "ωB97M(2)": 312.8, "CCSD(T)": 309.7}, {"member": "GaMe2(NH2) (Z = NH2, amido)", "ωB97M-V": 322.6, "PBE0-D3(BJ)": 312.4, "r²SCAN-D4": 297.0, "ωB97M(2)": 325.9, "CCSD(T)": 324.4}, {"member": "GaMe2(NMe2) (Z = NMe2, dimethylamido)", "ωB97M-V": 323.8, "PBE0-D3(BJ)": 312.2, "r²SCAN-D4": 296.4, "ωB97M(2)": 326.0, "CCSD(T)": 324.0}, {"member": "GaMe2(NEtMe) (Z = NEtMe, ethylmethylamido)", "ωB97M-V": 323.1, "PBE0-D3(BJ)": 311.3, "r²SCAN-D4": 294.7, "ωB97M(2)": 326.1, "CCSD(T)": 324.2}, {"member": "GaMe2(NEt2) (Z = NEt2, diethylamido)", "ωB97M-V": 323.7, "PBE0-D3(BJ)": 311.6, "r²SCAN-D4": 295.1, "ωB97M(2)": 326.6, "CCSD(T)": 324.6}, {"member": "GaMe2(OH) (Z = OH, hydroxo)", "ωB97M-V": 311.4, "PBE0-D3(BJ)": 301.7, "r²SCAN-D4": 285.6, "ωB97M(2)": 315.7, "CCSD(T)": 314.9}, {"member": "GaMe2(OMe) (Z = OMe, methoxo)", "ωB97M-V": 314.5, "PBE0-D3(BJ)": 303.8, "r²SCAN-D4": 287.7, "ωB97M(2)": 318.0, "CCSD(T)": 317.2}, {"member": "GaMe2(OEt) (Z = OEt, ethoxo)", "ωB97M-V": 314.7, "PBE0-D3(BJ)": 303.6, "r²SCAN-D4": 287.5, "ωB97M(2)": 317.8, "CCSD(T)": 317.1}, {"member": "GaMe2(OiPr) (Z = OiPr, isopropoxo)", "ωB97M-V": 315.1, "PBE0-D3(BJ)": 303.6, "r²SCAN-D4": 287.3, "ωB97M(2)": 319.4, "CCSD(T)": 318.3}, {"member": "GaMe2(OtBu) (Z = OtBu, tert-butoxo)", "ωB97M-V": 311.7, "PBE0-D3(BJ)": 300.0, "r²SCAN-D4": 283.2, "ωB97M(2)": 314.7, "CCSD(T)": 313.9}, {"member": "GaMe2(OSiH3) (Z = OSiH3, siloxo)", "ωB97M-V": 314.1, "PBE0-D3(BJ)": 304.4, "r²SCAN-D4": 288.4, "ωB97M(2)": 317.7, "CCSD(T)": 316.9}, {"member": "GaMe2(acac) (Z = acac, acetylacetonato)", "ωB97M-V": 331.8, "PBE0-D3(BJ)": 321.1, "r²SCAN-D4": 305.0, "ωB97M(2)": 334.8, "CCSD(T)": 334.1}, {"member": "GaMe2(Me-amd) (Z = Me-amd, N,N'-dimethylacetamidinato)", "ωB97M-V": 326.6, "PBE0-D3(BJ)": 315.5, "r²SCAN-D4": 298.7, "ωB97M(2)": 328.9, "CCSD(T)": 327.0}], "agreement": {"margin": 4.0, "all methods": {"on_each_member's_sign": {"agree": 22, "disagree": 0}, "on_each_pair's_order": {"agree": 127, "disagree": 0, "too_close_to_tell": 104}}, "PBE0-D3(BJ) against ωB97M-V": {"on_each_member's_sign": {"agree": 22, "disagree": 0}, "on_each_pair's_order": {"agree": 140, "disagree": 0, "too_close_to_tell": 91}, "mean_difference": -10.3, "mean_absolute_difference_as_percent_of_the_mean_size": 3.3, "mean_absolute_difference_in_changes_between_members_as_percent_of_their_mean_size": 17.6}, "r²SCAN-D4 against ωB97M-V": {"on_each_member's_sign": {"agree": 22, "disagree": 0}, "on_each_pair's_order": {"agree": 130, "disagree": 0, "too_close_to_tell": 101}, "mean_difference": -26.0, "mean_absolute_difference_as_percent_of_the_mean_size": 8.2, "mean_absolute_difference_in_changes_between_members_as_percent_of_their_mean_size": 27.0}, "ωB97M(2) against ωB97M-V": {"on_each_member's_sign": {"agree": 22, "disagree": 0}, "on_each_pair's_order": {"agree": 147, "disagree": 0, "too_close_to_tell": 84}, "mean_difference": 4.0, "mean_absolute_difference_as_percent_of_the_mean_size": 1.3, "mean_absolute_difference_in_changes_between_members_as_percent_of_their_mean_size": 17.0}, "CCSD(T) against ωB97M-V": {"on_each_member's_sign": {"agree": 22, "disagree": 0}, "on_each_pair's_order": {"agree": 151, "disagree": 0, "too_close_to_tell": 80}, "mean_difference": 2.24, "mean_absolute_difference_as_percent_of_the_mean_size": 0.7, "mean_absolute_difference_in_changes_between_members_as_percent_of_their_mean_size": 15.1}}}, {"quantity": "the length of the bond that breaks, in Å", "methods_and_checks": ["Relaxed in PBE0-D3(BJ), in the DFT code. On 33 measured gas-phase bond lengths, PBE0-D3(BJ) is off by a mean of 0.009 Å (0.5%), and passes the marks that were set beforehand."], "members": [{"member": "GaCpMe2 (Z = Cp)", "PBE0-D3(BJ)": 1.963}, {"member": "GaHMe2 (Z = H)", "PBE0-D3(BJ)": 1.959}, {"member": "GaMe3 (Z = Me)", "PBE0-D3(BJ)": 1.965}, {"member": "GaMe2Et (Z = Et)", "PBE0-D3(BJ)": 1.966}, {"member": "GaMe2(CF3) (Z = CF3, trifluoromethyl)", "PBE0-D3(BJ)": 1.946}, {"member": "GaMe2(SiH3) (Z = SiH3, silyl)", "PBE0-D3(BJ)": 1.965}, {"member": "GaMe2F (Z = F)", "PBE0-D3(BJ)": 1.941}, {"member": "GaMe2Cl (Z = Cl)", "PBE0-D3(BJ)": 1.942}, {"member": "GaMe2Br (Z = Br)", "PBE0-D3(BJ)": 1.944}, {"member": "GaMe2I (Z = I)", "PBE0-D3(BJ)": 1.946}, {"member": "GaMe2(NH2) (Z = NH2, amido)", "PBE0-D3(BJ)": 1.954}, {"member": "GaMe2(NMe2) (Z = NMe2, dimethylamido)", "PBE0-D3(BJ)": 1.957}, {"member": "GaMe2(NEtMe) (Z = NEtMe, ethylmethylamido)", "PBE0-D3(BJ)": 1.957}, {"member": "GaMe2(NEt2) (Z = NEt2, diethylamido)", "PBE0-D3(BJ)": 1.957}, {"member": "GaMe2(OH) (Z = OH, hydroxo)", "PBE0-D3(BJ)": 1.954}, {"member": "GaMe2(OMe) (Z = OMe, methoxo)", "PBE0-D3(BJ)": 1.953}, {"member": "GaMe2(OEt) (Z = OEt, ethoxo)", "PBE0-D3(BJ)": 1.953}, {"member": "GaMe2(OiPr) (Z = OiPr, isopropoxo)", "PBE0-D3(BJ)": 1.953}, {"member": "GaMe2(OtBu) (Z = OtBu, tert-butoxo)", "PBE0-D3(BJ)": 1.956}, {"member": "GaMe2(OSiH3) (Z = OSiH3, siloxo)", "PBE0-D3(BJ)": 1.947}, {"member": "GaMe2(acac) (Z = acac, acetylacetonato)", "PBE0-D3(BJ)": 1.952}, {"member": "GaMe2(Me-amd) (Z = Me-amd, N,N'-dimethylacetamidinato)", "PBE0-D3(BJ)": 1.962}]}]}